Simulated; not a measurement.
{"formula": "Pu2SbTe", "space_group": "P4/mmm", "property": "Mössbauer parameters", "of": {"nucleus": "121Sb"}, "method": {"name": "r²SCAN+rVV10", "program": "dft", "known_error": "In our tests its isomer shifts missed 16 measured ones by 0.5 mm/s on average, and its quadrupole couplings missed 83 measured ones of various elements, three of them Sb's, by 10% in the median."}, "notes": ["The parameters are for atoms at rest. Velocities are for the γ ray of 37.13 keV. The coupling is eQVzz, for the ground level's tabulated quadrupole moment Q of −543 mb (Stone, IAEA, INDC(NDS)-0833, 2021).", "The hyperfine field rests on the calculated magnetic order, leaves out its orbital and dipolar parts, and isn't given as a value. At Sb in Pd₂MnSb it was 15% too large (Phys. Rev. C 13, OSTI 7362589).", "The isomer shift is against InSb, from the density at the nucleus by a straight line that is fitted to the measured shifts of 16 sites. In our tests that line put InSb itself at +0.47 mm/s, and not at zero. How well it ranks similar crystals hasn't been tested.", "Spin–orbit coupling is left out, which can move the gradients at and beside Pu, Sb and Te. In our tests it moved some heavy elements' by next to nothing, and Bi's in Bi₂Se₃ by over half.", "The gradients are those of the magnetic state, whose order, uneven filling of the orbitals or slight distortion can give a site a gradient or an asymmetry that the structure's symmetry forbids.", "The remaining notes are on the crystal's structure and ground state.", "A partly filled 5f shell has several states in r²SCAN, and a calculation can end in one that is up to 0.1 eV per atom above the lowest, with another gap and another ranking of the magnetic orders. In our tests, r²SCAN's volumes for metals with moments on plutonium ran from 6% too small to 10% too large.", "The ground state's moments on plutonium are the spins alone, without the orbital moments that spin–orbit coupling brings. The real moments on plutonium, and their order, may be quite different, and in many such metals they vanish.", "DFT can miss strong correlation in the 5f bands of plutonium, so the real states at the Fermi level may be quite different.", "r²SCAN+rVV10 can give a metal moments that are too large, or that the real one lacks, and can choose the wrong order."], "caution": "The crystal's structure or ground state is in some doubt; see the notes after the results.", "values": {"sites": {"Sb": {"isomer_shift_mm_per_s": 1.27, "quadrupole_coupling_mm_per_s": -0.53, "Vzz_1e21_V_per_m2": 1.21, "asymmetry": 0, "Vzz_axis": "along c (towards a neighbouring Pu)", "contact_hyperfine_field_T": null}}}, "structure": {"cell": {"a": 4.462, "c": 6.301}, "sites": [["Pu", "1a", 0, 0, 0], ["Pu", "1d", 0.5, 0.5, 0.5], ["Sb", "1b", 0, 0, 0.5], ["Te", "1c", 0.5, 0.5, 0]], "relaxed_in": "r²SCAN+rVV10", "starting_structure": "a guess, made by putting other elements into another crystal's structure, and relaxing or resizing it with learned potentials"}, "ground_state": {"method": "r²SCAN+rVV10", "program": "dft", "energy_above_hull_meV_per_atom": 0, "magnetic_order": "ferromagnetic"}, "notes_on_the_results": {"notes": ["At Sb the calculation gives a contact hyperfine field of −40.3 T, counted as positive along the crystal's net spin moment.", "By Löwdin's projections, Sb's valence shell holds 1.38 s and 3.60 p electrons, of which the p orbital along the axis of Vzz holds 1.20 electrons, and the two across it 1.20 each on average. These counts move charge from anions to cations, so they compare only between sites with like neighbours, and to about 0.03 electron. In our tests an imbalance of under 0.2 electron followed the gradient poorly. In a few test crystals an s electron was worth about −19 mm/s of shift, and a p electron +1.", "The remaining notes are on the crystal's structure and ground state.", "Spin–orbit coupling takes the ground state's density of states at the Fermi level from 1.46 to 2.35 per eV per atom. So large a change may come from a sharp peak, and is then unreliable."]}, "run_times": {"this_property": ["r²SCAN+rVV10 single point with electric field gradients, 2 runs (4 atoms, spin-polarised): 90 s (2,916 k-points) and 4.2 min (7,776 k-points) on 16 vCPUs (Intel Xeon).", "r²SCAN+rVV10 single point (4 atoms, 1,694 k-points, spin-polarised): 75 s on 16 vCPUs (Intel Xeon).", "Together these used 1.9 vCPU-hours."]}}